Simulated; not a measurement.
{"formula": "BaSnS3", "space_group": "Pnma", "property": "Bader charges", "method": {"name": "r²SCAN+rVV10, with Bader's analysis of the density", "program": "our DFT code", "known_error": "In our tests on over 100 crystals, our DFT code's and VASP's mean charges of an element differed by 0.01 e in the median, and by about 0.3 e at most, in perchlorates, where our DFT code's match a calculation with all the electrons."}, "notes": ["Sites are numbered by element in the order of the structure's list, and are given only where an element's atoms differ by 0.05 e or more.", "A Bader charge is not an oxidation state: in a salt it's usually smaller, and in an alloy it also counts how the atoms share the space.", "Our own script averages the atoms' charges, and gives any maximum of the density on a bond between two like atoms of a non-metal or metalloid to those atoms.", "The values leave out spin–orbit coupling.", "The remaining notes are on the crystal's structure and ground state.", "The gap in r²SCAN+rVV10 is typically 20 to 30% too narrow, by our tests."], "structure": {"cell": {"a": 8.535, "b": 3.933, "c": 14.557}, "sites": [["Ba", "4c", 0.077, 0.25, 0.174], ["Sn", "4c", 0.3322, 0.25, 0.9427], ["S", "4c", 0.2104, 0.25, 0.7902], ["S", "4c", 0.3387, 0.25, 0.5025], ["S", "4c", 0.4718, 0.25, 0.1011]], "relaxed_in": "r²SCAN+rVV10", "starting_structure": "a calculated one from the Materials Project"}, "values": {"mean_charges_e": {"Ba": 1.48, "Sn": 1.68, "S": -1.05}, "charges_of_unlike_sites_e": {"S1": -1.14, "S2": -1.05, "S3": -0.97}, "mean_basin_volumes_Å3": {"Ba": 25.0, "Sn": 15.0, "S": 27.4}}, "ground_state": {"method": "r²SCAN+rVV10", "program": "our DFT code", "energy_above_hull_meV_per_atom": 0, "magnetic_order": "none"}, "run_times": {"this_property": ["Our DFT code, r²SCAN+rVV10 single point with Bader charges (20 atoms, 84 k-points): 12 s on 16 vCPUs (AMD EPYC)."]}}